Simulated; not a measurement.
{"formula": "MnCrO4", "space_group": "Cmcm", "property": "magnetic ground state among collinear orders", "method": {"name": "r²SCAN+U (U = 1.7 eV on Mn and 1 eV on Cr)", "program": "dft", "known_error": "On oxides and halides with a U in our tests, it told rightly whether a magnet has a net moment or is an antiferromagnet in 158 of 184, missed measured ordered moments by 0.3 μB on average, and gave an order to 10 of 11 that really have none."}, "notes": ["The moments are spins alone, and a site's is that within a sphere whose radius is about 0.4 of its atom's shortest bond.", "A real form can lie above another if it is made at high pressure or temperature. DFT can also misrank two forms, as r²SCAN puts rutile above anatase, and hcp Co above bcc.", "In our tests on oxides, the gap in r²SCAN with a U missed measured ones by 0.5 eV on average, and was about as often too wide as too narrow."], "caution": "Some of these results are doubtful; see the notes after them.", "values": {"magnetic_order": "ferromagnetic", "kind_of_order_is_decided_in_this_method": true, "net_moment_μB_per_formula_unit": 5.0, "magnetisation_T": 0.77, "site_moments_μB": {"Mn": 4.06, "Cr": 0.32}, "list_of_orders": [{"order": "parallel spins", "energy_meV_per_magnetic_atom": 0}, {"order": "spins opposed in all of the Mn–Mn pairs at 3.26 Å and all at 5.03 Å", "energy_meV_per_magnetic_atom": 2.4}, {"order": "spins opposed in none of the Mn–Mn pairs at 3.26 Å and all at 5.03 Å", "energy_meV_per_magnetic_atom": 3.9}, {"order": "spins opposed in all of the Mn–Mn pairs at 3.26 Å and half at 5.03 Å", "energy_meV_per_magnetic_atom": 7.5}]}, "measured": ["Measured on Mn0.5Cr0.5O2 (alloy, orthorhombically distorted rutile, CaCl2 type, Pnnm): saturation moment per atom 0.107 μB."], "structure": {"cell": {"a": 5.571, "b": 8.365, "c": 6.518}, "sites": [["Mn", "4a", 0, 0, 0], ["Cr", "4c", 0, 0.3584, 0.25], ["O", "8f", 0, 0.2457, 0.0475], ["O", "8g", 0.2502, 0.4713, 0.25]], "relaxed_in": "r²SCAN+U (U = 1.7 eV on Mn and 1 eV on Cr)", "starting_structure": "a measured one from the Crystallography Open Database"}, "ground_state": {"method": "r²SCAN+U", "program": "dft", "energy_above_hull_meV_per_atom": 68}, "notes_on_the_results": {"notes": ["By their coarse meshes of k-points, the list's energies can be several meV off.", "Another structure of this formula, one built by analogy with a form of MnMoO₄, in space group P2/c, lies 22 meV per atom below the crystal.", "This is the lowest state found from 13 collinear starts. The list's distances and energies, per Mn, are from rougher runs with fewer k-points, on the structure relaxed from parallel spins. With the two compared states relaxed and with the full k-points, the best other state lies 1.7 meV per Mn higher. The list leaves out further states, from +7.7 up."]}}